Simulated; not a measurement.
{"material": "amorphous SiO₂/largely crystalline HfO₂ with an oxide layer of 75% Lu and 25% Sc", "family": "dipole layers between amorphous silica and largely crystalline hafnia", "design": {"dopant": "Sc", "codopant": "Lu", "share": 75}, "added_cations_1e14_per_cm2": {"Lu": 5.44, "Sc": 1.81}, "method": "Learned potentials made this structure. NEP89 quenched the two films, and PET-MAD relaxed them, and then, with every mass set to 25 u, melted the middle of the stack at 5000 K, held it at 3200 K for 4.5 ps, cooled it to 1400 K in 9 ps and then to 100 K, and relaxed it. r²SCAN at 500 eV (PAW, Γ point, dipole correction) then relaxed it for up to 12 steps, towards 0.12 eV/Å. Atoms tagged 0 stayed where the potentials put them, and those tagged 2 moved as one body. The undoped stacks' and crystalline oxides' values were calculated beforehand in the DFT code, with the same PAW files. A threshold shift is the vacuum step of a blank, which is the same stack with a layer of HfO₂, less this stack's.", "check_against_measurements": "This method missed its check: for six elements, differences between mean shifts were 0.32 V off, where 0.25 was allowed and predicting no change gives 0.44. That supports a large change's direction, and not its size. The other quantities are unchecked. No measured shift was compared for Lu. Measured with Sc alone, in other stacks: −0.05 V for a whole film of its oxide, with fixed charge taken out (Adachi et al., ECS Transactions 11(4), 157, 2007).", "limits": "There is no silicon channel, gate metal or fixed charge, and the layer was put at the interface by hand. The potentials have no explicit long-range electrostatics. PET-MAD's energies favour large dipoles more than r²SCAN's do, so it probably exaggerates differences between layers. The slab's free faces can set its gap. The melt's height is fixed by an assumed volume for each oxide, which the added thickness mostly repeats.", "note": "This is one small glass. Its step scatters from glass to glass by 0.6 to 1.2 V, depending on the layer, so only the mean of many is a prediction. A state's shares are as the DFT code divides it among the atoms, and another division would give other shares.", "zero_of_the_shifts": "The blank only adds HfO₂ to HfO₂, which should shift nothing, yet its vacuum step lies 0.26 ± 0.05 V from that of the stack with no layer, for an unknown cause. So the zero of these shifts is unsure by about that much, and those from the blank were mostly more negative than the measured ones. This layer's mean shift is negative from the blank and positive from the stack with no layer, so the calculation doesn't show which way it moves a threshold.", "threshold_shift_of_all_cells_V": {"mean": -0.256, "standard_error": 0.078, "cells": 124, "mean_from_the_stack_with_no_layer": 0.012}, "r2SCAN": {"vacuum_step_hafnia_less_silica_eV": -0.253, "slab_gap_eV": 3.858, "highest_filled_state_shares": {"O": 0.92, "Si": 0.0, "Hf": 0.03, "Lu": 0.05, "Sc": 0.0}, "lowest_empty_state_shares": {"O": 0.65, "Si": 0.19, "Hf": 0.02, "Lu": 0.13, "Sc": 0.0}, "threshold_shift_V": -0.723, "largest_force_left_eV_per_angstrom": 0.095, "dopants": {"Lu": {"effective_coordination_number": 4.8, "oxygen_bond_angstrom": 2.17, "share_of_its_oxygens_on_Si": 0.32, "share_of_its_oxygens_on_Hf": 0.8}, "Sc": {"effective_coordination_number": 5.73, "oxygen_bond_angstrom": 2.117, "share_of_its_oxygens_on_Si": 0.08, "share_of_its_oxygens_on_Hf": 0.92}}, "Si_O_Si_bridges": 43, "oxygens_on_one_Si": 10, "O_O_bonds": 0}, "structure_from_the_learned_potentials": {"cell_angstrom": [10.5, 10.5, 29.0], "elements": "O O O O O O Si O Si Si Si O O O O O Si Si Si O O O O O O Si Si Si O O O Si O O O O Si O O O O Si O O O O Si Si O O Si Si O O Si O O O O O Si Si Si Si O O O Si O O O Si O O Hf O O Hf O Hf O O O Hf O Hf O O O O Hf O Hf Hf Hf Hf O O O O O O Hf O O O Hf O Hf O O O O Hf O O Hf Hf O O O Hf O O Hf O Hf O O O Hf Hf O O O Hf Hf O O O O Hf O O Lu Lu O Sc O O O O Lu O O Lu O O O Lu Lu O O Sc", "tags": "10111001101101000101001001100010000101111001000010001111001111100101010121112212222122111221211121121122211112112222121221122112211122122111222111111111111111111111", "positions_angstrom": [[7.924, 2.705, 9.66], [5.072, 6.774, 6.436], [4.472, 7.061, 9.805], [7.997, 4.37, 11.677], [1.14, 8.894, 12.388], [7.881, 7.636, 6.098], [1.552, 8.604, 6.441], [5.93, 8.73, 10.806], [3.281, 5.915, 9.643], [4.148, 9.952, 6.274], [8.045, 0.273, 11.683], [7.436, 5.396, 14.514], [2.979, 3.093, 6.343], [3.343, 2.701, 12.029], [3.766, 5.393, 8.165], [9.77, 1.144, 8.53], [4.413, 2.364, 6.574], [6.047, 8.68, 12.428], [8.202, 1.289, 8.934], [3.612, 4.921, 10.866], [1.189, 4.68, 7.925], [5.832, 3.13, 6.266], [1.378, 0.992, 11.643], [2.469, 7.542, 7.306], [9.342, 5.638, 5.377], [7.707, 6.679, 13.677], [3.012, 1.163, 11.738], [9.357, 4.074, 5.824], [6.7, 7.83, 8.29], [0.802, 9.751, 7.304], [1.661, 6.292, 9.648], [0.252, 5.694, 8.786], [4.373, 0.968, 5.726], [9.897, 6.681, 7.785], [2.63, 5.498, 5.842], [7.228, 6.455, 10.294], [3.447, 0.871, 8.728], [7.745, 1.808, 12.073], [0.553, 9.802, 9.875], [5.704, 3.221, 10.982], [8.931, 6.601, 12.454], [7.42, 2.819, 6.546], [1.883, 1.278, 8.544], [1.292, 7.053, 14.696], [0.444, 3.66, 5.736], [4.423, 2.023, 8.163], [1.805, 4.212, 6.468], [0.62, 0.262, 8.544], [7.13, 9.875, 12.66], [3.784, 10.035, 7.866], [9.432, 7.019, 6.245], [6.34, 7.835, 6.712], [2.721, 5.196, 15.784], [9.73, 5.453, 10.036], [6.054, 7.481, 9.764], [1.087, 1.339, 20.067], [8.34, 2.939, 5.138], [7.462, 1.465, 7.48], [6.485, 7.165, 12.762], [3.67, 0.671, 10.315], [4.441, 3.878, 11.812], [8.491, 5.774, 11.051], [1.402, 6.031, 16.042], [3.541, 6.37, 6.891], [8.438, 3.956, 7.222], [7.845, 0.145, 10.048], [2.795, 9.296, 5.568], [7.295, 3.043, 11.104], [5.598, 9.187, 6.148], [9.554, 10.258, 12.071], [0.24, 7.899, 5.702], [0.576, 10.113, 11.457], [7.815, 3.125, 21.844], [3.72, 4.8, 20.172], [7.811, 6.745, 19.617], [5.962, 2.685, 18.853], [7.814, 10.126, 21.844], [3.976, 1.371, 22.341], [7.911, 2.78, 14.924], [1.311, 6.62, 23.436], [7.858, 1.373, 23.801], [10.343, 6.622, 22.042], [10.342, 3.122, 22.044], [2.207, 3.179, 19.714], [2.605, 4.871, 23.812], [1.311, 3.12, 23.437], [1.097, 10.394, 18.027], [6.454, 8.278, 20.204], [6.049, 10.209, 15.818], [7.858, 4.873, 23.799], [6.565, 3.12, 23.431], [2.648, 9.61, 15.124], [9.228, 4.872, 22.328], [7.633, 3.368, 19.666], [2.571, 6.615, 19.633], [7.7, 9.937, 19.791], [0.165, 1.371, 23.857], [9.211, 6.632, 18.185], [8.641, 1.398, 20.094], [5.418, 1.37, 23.862], [1.254, 5.041, 19.72], [0.818, 3.037, 18.196], [1.311, 10.12, 23.437], [0.164, 4.872, 23.858], [2.564, 6.624, 21.855], [1.302, 8.298, 19.74], [6.251, 3.75, 14.714], [6.599, 5.15, 19.314], [10.111, 1.426, 18.564], [10.341, 10.12, 22.045], [10.338, 9.302, 15.742], [8.883, 10.033, 18.159], [5.089, 10.121, 22.049], [6.565, 6.62, 23.43], [2.606, 1.374, 23.813], [5.418, 8.37, 23.862], [2.288, 10.082, 19.769], [9.228, 1.371, 22.329], [4.836, 2.188, 14.53], [2.563, 3.125, 21.854], [7.816, 6.625, 21.844], [5.126, 8.443, 18.69], [4.173, 6.658, 18.33], [2.606, 8.373, 23.81], [3.977, 8.37, 22.339], [9.053, 8.398, 20.188], [4.475, 0.274, 14.819], [5.418, 4.871, 23.862], [7.857, 8.372, 23.798], [0.073, 5.056, 16.197], [1.287, 0.378, 16.051], [4.601, 1.275, 18.289], [0.164, 8.37, 23.859], [5.089, 3.121, 22.049], [6.896, 7.909, 17.761], [6.565, 10.12, 23.431], [9.229, 8.371, 22.328], [6.11, 10.449, 18.715], [3.672, 1.35, 20.091], [3.689, 9.862, 18.313], [5.09, 6.62, 22.047], [3.976, 4.87, 22.34], [2.563, 10.127, 21.854], [8.224, 7.901, 14.624], [9.766, 3.089, 15.725], [10.208, 8.244, 13.978], [3.476, 0.203, 12.914], [10.25, 4.903, 18.377], [1.355, 2.196, 15.174], [8.982, 4.92, 20.19], [8.846, 3.239, 18.071], [3.46, 3.129, 18.091], [10.439, 8.374, 18.143], [9.953, 1.222, 16.566], [3.489, 1.09, 16.484], [3.251, 3.198, 15.803], [5.308, 4.132, 16.394], [3.747, 8.345, 20.288], [4.88, 8.849, 13.52], [7.772, 9.251, 16.366], [2.838, 8.345, 13.577], [1.413, 6.805, 17.518], [5.02, 4.491, 13.161], [4.92, 4.642, 18.334]]}, "structure_after_r2SCAN": {"cell_angstrom": [10.5, 10.5, 29.0], "elements": "O O O O O O Si O Si Si Si O O O O O Si Si Si O O O O O O Si Si Si O O O Si O O O O Si O O O O Si O O O O Si Si O O Si Si O O Si O O O O O Si Si Si Si O O O Si O O O Si O O Hf O O Hf O Hf O O O Hf O Hf O O O O Hf O Hf Hf Hf Hf O O O O O O Hf O O O Hf O Hf O O O O Hf O O Hf Hf O O O Hf O O Hf O Hf O O O Hf Hf O O O Hf Hf O O O O Hf O O Lu Lu O Sc O O O O Lu O O Lu O O O Lu Lu O O Sc", "tags": "10111001101101000101001001100010000101111001000010001111001111100101010121112212222122111221211121121122211112112222121221122112211122122111222111111111111111111111", "positions_angstrom": [[7.98, 2.71, 9.648], [5.072, 6.774, 6.436], [4.46, 7.088, 9.771], [7.974, 4.317, 11.641], [0.99, 9.09, 12.401], [7.881, 7.636, 6.098], [1.552, 8.604, 6.441], [5.989, 8.673, 10.811], [3.262, 5.949, 9.63], [4.148, 9.952, 6.274], [7.947, 0.359, 11.633], [7.656, 5.268, 14.422], [2.979, 3.093, 6.343], [3.442, 2.716, 11.96], [3.766, 5.393, 8.165], [9.77, 1.144, 8.53], [4.413, 2.364, 6.574], [6.154, 8.615, 12.423], [8.202, 1.289, 8.934], [3.531, 5.002, 10.898], [1.189, 4.68, 7.925], [5.832, 3.13, 6.266], [1.42, 1.139, 11.557], [2.469, 7.542, 7.306], [9.342, 5.638, 5.377], [7.782, 6.609, 13.647], [3.047, 1.195, 11.691], [9.357, 4.074, 5.824], [6.7, 7.83, 8.29], [0.802, 9.751, 7.304], [1.644, 6.332, 9.615], [0.252, 5.694, 8.786], [4.373, 0.968, 5.726], [9.897, 6.681, 7.785], [2.63, 5.498, 5.842], [7.212, 6.384, 10.251], [3.447, 0.871, 8.728], [7.291, 1.799, 11.98], [0.55, 9.841, 9.893], [5.641, 3.427, 10.647], [8.959, 6.563, 12.374], [7.42, 2.819, 6.546], [1.883, 1.278, 8.544], [1.508, 7.031, 14.48], [0.444, 3.66, 5.736], [4.423, 2.023, 8.163], [1.805, 4.212, 6.468], [0.62, 0.262, 8.544], [7.293, 9.765, 12.623], [3.784, 10.035, 7.866], [9.432, 7.019, 6.245], [6.34, 7.835, 6.712], [2.953, 5.215, 15.622], [9.725, 5.398, 10.003], [6.063, 7.446, 9.755], [1.292, 1.393, 19.837], [8.34, 2.939, 5.138], [7.462, 1.465, 7.48], [6.516, 7.089, 12.786], [3.712, 0.652, 10.293], [4.477, 3.932, 11.698], [8.484, 5.716, 11.015], [1.624, 6.041, 15.846], [3.541, 6.37, 6.891], [8.438, 3.956, 7.222], [7.765, 0.145, 10.0], [2.795, 9.296, 5.568], [7.172, 3.086, 10.984], [5.598, 9.187, 6.148], [9.529, 10.742, 11.944], [0.24, 7.899, 5.702], [0.512, 10.32, 11.444], [8.023, 3.175, 21.6], [3.932, 4.84, 19.92], [8.006, 6.788, 19.372], [6.159, 2.724, 18.658], [8.022, 10.176, 21.601], [4.184, 1.422, 22.098], [8.1, 2.607, 14.73], [1.519, 6.671, 23.193], [8.066, 1.424, 23.558], [10.551, 6.673, 21.799], [10.55, 3.172, 21.801], [2.417, 3.228, 19.474], [2.813, 4.921, 23.569], [1.519, 3.171, 23.193], [1.286, 10.432, 17.823], [6.654, 8.316, 19.977], [6.128, 10.185, 15.737], [8.066, 4.923, 23.556], [6.773, 3.17, 23.187], [2.775, 9.551, 15.032], [9.436, 4.922, 22.085], [7.839, 3.412, 19.432], [2.783, 6.658, 19.396], [7.891, 9.977, 19.578], [0.373, 1.421, 23.614], [9.413, 6.666, 17.939], [8.846, 1.45, 19.868], [5.626, 1.42, 23.619], [1.467, 5.087, 19.475], [1.023, 3.081, 17.949], [1.519, 10.17, 23.194], [0.372, 4.922, 23.615], [2.772, 6.674, 21.612], [1.526, 8.337, 19.516], [6.458, 3.606, 14.526], [6.812, 5.187, 19.051], [10.311, 1.475, 18.356], [10.549, 10.171, 21.802], [10.46, 9.266, 15.619], [9.078, 10.09, 17.96], [5.297, 10.171, 21.806], [6.773, 6.67, 23.187], [2.814, 1.424, 23.57], [5.626, 8.42, 23.618], [2.498, 10.126, 19.541], [9.436, 1.422, 22.086], [5.011, 2.104, 14.326], [2.771, 3.176, 21.61], [8.024, 6.675, 21.6], [5.322, 8.499, 18.46], [4.386, 6.703, 18.093], [2.814, 8.423, 23.567], [4.185, 8.421, 22.096], [9.262, 8.438, 19.938], [4.584, 0.231, 14.716], [5.626, 4.921, 23.618], [8.065, 8.422, 23.555], [0.279, 5.098, 15.948], [1.443, 0.401, 15.861], [4.81, 1.325, 18.068], [0.372, 8.42, 23.615], [5.297, 3.171, 21.806], [7.117, 7.954, 17.568], [6.773, 10.17, 23.188], [9.437, 8.421, 22.085], [6.306, 10.497, 18.517], [3.886, 1.398, 19.854], [3.889, 9.916, 18.083], [5.298, 6.67, 21.804], [4.184, 4.921, 22.097], [2.771, 10.177, 21.611], [8.297, 7.838, 14.568], [9.949, 3.1, 15.512], [10.302, 8.11, 13.948], [3.451, 0.172, 12.831], [10.446, 4.94, 18.156], [1.517, 2.209, 14.933], [9.193, 4.963, 19.943], [9.048, 3.272, 17.829], [3.66, 3.163, 17.851], [10.624, 8.411, 17.954], [10.132, 1.234, 16.354], [3.578, 1.114, 16.29], [3.417, 3.202, 15.566], [5.52, 4.038, 16.176], [3.964, 8.398, 20.043], [4.958, 8.876, 13.442], [7.95, 9.328, 16.217], [2.88, 8.466, 13.362], [1.619, 6.843, 17.292], [5.199, 4.435, 13.016], [5.123, 4.682, 18.095]]}, "run_times": ["melt and quench of 2 cells with the learned potential PET-MAD, 64 runs (164 atoms): 2,024 to 5,140 s each on 4 vCPUs (AMD EPYC, Intel Xeon).", "r²SCAN relaxation, 128 runs (164 atoms): 130 to 1,020 s each on 16 vCPUs (AMD EPYC, Intel Xeon).", "HSE06 single point, 4 runs (164 atoms): 425 to 596 s each on 16 vCPUs (AMD EPYC)."]}